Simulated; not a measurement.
{"series": "Fluorite oxides with 2 Si on cation sites, in a cell of 32 formula units, as a (111) film at 0% strain", "what_changes": "the host", "about": "These values are gathered from the members' own records, and the series may have further members that aren't given here. A pair of members is compared in the methods that have both. The methods disagree on it if two put it in opposite orders, each by more than any stated margin, and it's otherwise too close to tell if one is within that margin. Signs are counted likewise. A percentage is null where the mean size is within the margin. Agreement between methods doesn't show that they're right.", "quantities": [{"quantity": "the monoclinic (P2₁/c) phase's energy over that of the polar phase in the film's named orientation, in meV per formula unit"}, {"quantity": "the tetragonal (P4₂/nmc) phase's energy over that of the polar phase in the film's named orientation, in meV per formula unit"}, {"quantity": "the best-oriented polar phase's energy over that of the polar phase in the film's named orientation, in meV per formula unit"}, {"quantity": "the polar phase's gap, in eV", "methods_and_checks": ["DFT, from structures that the learned potential PET-MAD proposed. Each semilocal functional has its own relaxations, and any other method is a single point on those of r²SCAN+rVV10. A film is a bulk cell, strained from its own composition's stress-free polar phase. The gap counts a defect's level. The nearest checks against measurements follow. The HSE06 gap, against a film of Hf0.5Zr0.5O2: 6% too high on 1 value (mark 10%). This met our marks."], "members": [{"member": "Hf0.5Zr0.5O2", "r²SCAN+rVV10": 4.47, "r²SCAN": 4.5, "PBEsol": 3.94, "LDA": 3.94, "HSE06": 5.62}, {"member": "HfO2", "r²SCAN+rVV10": 4.93, "r²SCAN": 4.96, "PBEsol": 4.35, "LDA": 4.31, "HSE06": 6.1}, {"member": "ZrO2", "r²SCAN+rVV10": 4.28, "r²SCAN": 4.31, "PBEsol": 3.77, "LDA": 3.76, "HSE06": 5.42}], "agreement": {"margin": 0.03, "all methods": {"on_each_member's_sign": {"agree": 3, "disagree": 0}, "on_each_pair's_order": {"agree": 3, "disagree": 0}}, "r²SCAN against r²SCAN+rVV10": {"on_each_member's_sign": {"agree": 3, "disagree": 0}, "on_each_pair's_order": {"agree": 3, "disagree": 0}, "mean_difference": 0.03, "mean_absolute_difference_as_percent_of_the_mean_size": 0.7, "mean_absolute_difference_in_changes_between_members_as_percent_of_their_mean_size": 0.0}, "PBEsol against r²SCAN+rVV10": {"on_each_member's_sign": {"agree": 3, "disagree": 0}, "on_each_pair's_order": {"agree": 3, "disagree": 0}, "mean_difference": -0.54, "mean_absolute_difference_as_percent_of_the_mean_size": 11.8, "mean_absolute_difference_in_changes_between_members_as_percent_of_their_mean_size": 10.8}, "LDA against r²SCAN+rVV10": {"on_each_member's_sign": {"agree": 3, "disagree": 0}, "on_each_pair's_order": {"agree": 3, "disagree": 0}, "mean_difference": -0.557, "mean_absolute_difference_as_percent_of_the_mean_size": 12.2, "mean_absolute_difference_in_changes_between_members_as_percent_of_their_mean_size": 15.4}, "HSE06 against r²SCAN+rVV10": {"on_each_member's_sign": {"agree": 3, "disagree": 0}, "on_each_pair's_order": {"agree": 3, "disagree": 0}, "mean_difference": 1.15, "mean_absolute_difference_as_percent_of_the_mean_size": 25.3, "mean_absolute_difference_in_changes_between_members_as_percent_of_their_mean_size": 4.6}}}, {"quantity": "the barrier to uniform reversal by the tetragonal structure, in meV per formula unit"}, {"quantity": "the barrier to uniform reversal across the cation planes, in meV per formula unit"}, {"quantity": "the barrier on the lowest free path found, in meV per formula unit"}, {"quantity": "the polarisation that reverses by the tetragonal structure, in μC/cm²", "methods_and_checks": ["DFT, from structures that the learned potential PET-MAD proposed. Each semilocal functional has its own relaxations, and any other method is a single point on those of r²SCAN+rVV10. A film is a bulk cell, strained from its own composition's stress-free polar phase. The nearest checks against measurements follow, for r²SCAN+rVV10. The polarisation by the tetragonal route, against spontaneous ones inferred from Y-doped HfO2 films: 12% off on 3 values (mark 20%). This met our marks. That polarisation, against √3 times the remanent one of (111) HfO2 films with Ce, Y or Zr: 2.1 times as large on 5 values (mark 20%); the changes are 46% off; 2 of 2 go the right way. This missed our marks. A remanent value counts only the part of a film that is polar and switches."], "members": [{"member": "Hf0.5Zr0.5O2", "r²SCAN+rVV10": 44.2, "r²SCAN": 41.9, "PBEsol": 45.5, "LDA": 48.1}, {"member": "HfO2", "r²SCAN+rVV10": 41.4, "r²SCAN": 38.2, "PBEsol": 42.5, "LDA": 46.9}, {"member": "ZrO2", "note": "No value, as the reversed state relaxed to a structure nearer to the tetragonal phase."}], "agreement": {"margin": 0.3, "all methods": {"on_each_member's_sign": {"agree": 2, "disagree": 0}, "on_each_pair's_order": {"agree": 1, "disagree": 0}}, "r²SCAN against r²SCAN+rVV10": {"on_each_member's_sign": {"agree": 2, "disagree": 0}, "on_each_pair's_order": {"agree": 1, "disagree": 0}, "mean_difference": -2.75, "mean_absolute_difference_as_percent_of_the_mean_size": 6.4, "mean_absolute_difference_in_changes_between_members_as_percent_of_their_mean_size": 32.1}, "PBEsol against r²SCAN+rVV10": {"on_each_member's_sign": {"agree": 2, "disagree": 0}, "on_each_pair's_order": {"agree": 1, "disagree": 0}, "mean_difference": 1.2, "mean_absolute_difference_as_percent_of_the_mean_size": 2.8, "mean_absolute_difference_in_changes_between_members_as_percent_of_their_mean_size": 7.1}, "LDA against r²SCAN+rVV10": {"on_each_member's_sign": {"agree": 2, "disagree": 0}, "on_each_pair's_order": {"agree": 1, "disagree": 0}, "mean_difference": 4.7, "mean_absolute_difference_as_percent_of_the_mean_size": 11.0, "mean_absolute_difference_in_changes_between_members_as_percent_of_their_mean_size": 57.1}}}, {"quantity": "the polarisation that reverses across the cation planes, in μC/cm²", "methods_and_checks": ["DFT, from structures that the learned potential PET-MAD proposed. Each semilocal functional has its own relaxations, and any other method is a single point on those of r²SCAN+rVV10. A film is a bulk cell, strained from its own composition's stress-free polar phase. The nearest checks against measurements follow, for r²SCAN+rVV10. The polarisation by the tetragonal route, against spontaneous ones inferred from Y-doped HfO2 films: 12% off on 3 values (mark 20%). This met our marks. That polarisation, against √3 times the remanent one of (111) HfO2 films with Ce, Y or Zr: 2.1 times as large on 5 values (mark 20%); the changes are 46% off; 2 of 2 go the right way. This missed our marks. A remanent value counts only the part of a film that is polar and switches."], "members": [{"member": "Hf0.5Zr0.5O2", "r²SCAN+rVV10": 81.0, "r²SCAN": 82.9, "PBEsol": 80.0, "LDA": 79.3}, {"member": "HfO2", "r²SCAN+rVV10": 81.0, "r²SCAN": 83.2, "PBEsol": 80.3, "LDA": 79.1}, {"member": "ZrO2", "r²SCAN+rVV10": 79.6, "r²SCAN": 81.0, "PBEsol": 78.7, "LDA": 78.4}], "agreement": {"margin": 0.3, "all methods": {"on_each_member's_sign": {"agree": 3, "disagree": 0}, "on_each_pair's_order": {"agree": 2, "disagree": 0, "too_close_to_tell": 1}}, "r²SCAN against r²SCAN+rVV10": {"on_each_member's_sign": {"agree": 3, "disagree": 0}, "on_each_pair's_order": {"agree": 2, "disagree": 0, "too_close_to_tell": 1}, "mean_difference": 1.83, "mean_absolute_difference_as_percent_of_the_mean_size": 2.3, "mean_absolute_difference_in_changes_between_members_as_percent_of_their_mean_size": 57.1}, "PBEsol against r²SCAN+rVV10": {"on_each_member's_sign": {"agree": 3, "disagree": 0}, "on_each_pair's_order": {"agree": 2, "disagree": 0, "too_close_to_tell": 1}, "mean_difference": -0.867, "mean_absolute_difference_as_percent_of_the_mean_size": 1.1, "mean_absolute_difference_in_changes_between_members_as_percent_of_their_mean_size": 21.4}, "LDA against r²SCAN+rVV10": {"on_each_member's_sign": {"agree": 3, "disagree": 0}, "on_each_pair's_order": {"agree": 2, "disagree": 0, "too_close_to_tell": 1}, "mean_difference": -1.6, "mean_absolute_difference_as_percent_of_the_mean_size": 2.0, "mean_absolute_difference_in_changes_between_members_as_percent_of_their_mean_size": 50.0}}}]}